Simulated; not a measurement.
{"formula": "NaAg2AsS4", "space_group": "I-42m", "property": "band gap under pressure", "method": {"name": "r²SCAN, from cells of slightly less and more volume with the shape and atoms relaxed, at 0 K", "program": "dft", "known_error": "In our tests of r²SCAN on nine mostly stiff crystals without moments, the gap's dE/d ln V was on average 1.0 eV from the measured one and its dE/dP 7 meV per GPa, though a soft crystal's error per GPa can be many times that."}, "notes": ["The remaining notes are on the crystal's structure and ground state.", "r²SCAN puts Cu's and Ag's filled d levels too high, so such a compound's gap is typically 0.6 to 1.1 eV too narrow, and can close."], "structure": {"cell": {"a": 6.193, "c": 9.845}, "sites": [["Na", "2a", 0, 0, 0], ["Ag", "4d", 0, 0.5, 0.25], ["As", "2b", 0, 0, 0.5], ["S", "8i", 0.2064, 0.2064, 0.375]], "relaxed_in": "r²SCAN", "starting_structure": "a calculated one from the Alexandria database"}, "values": {"gap_slope_with_pressure_meV_per_GPa": 31.5, "gap_slope_with_log_volume_eV": -1.31, "least_direct_gap_slope_with_log_volume_eV": -1.23, "hydrostatic_bulk_modulus_GPa": 41.4}, "ground_state": {"method": "r²SCAN", "program": "dft", "energy_above_hull_meV_per_atom": 6, "band_gap_eV": 1.33, "magnetic_order": "none"}, "notes_on_the_results": {"notes": ["With 2% less and more volume (steps of 0.02 in ln V), and the shape and atoms relaxed, the pressure changes by +0.85 and −0.81 GPa, which is a bulk modulus of 41.4 GPa. Each 1% of volume changes a by 0.09% and c by 0.83%.", "The r²SCAN gap changes by +26 meV when squeezed and by −27 meV when stretched, so dE/d ln V is −1.31 eV and dE/dP is 31.5 meV per GPa.", "The least direct gap changes by +24 meV when squeezed and by −25 meV when stretched, so its dE/d ln V is −1.23 eV and its dE/dP is 29.8 meV per GPa."]}, "run_times": {"this_property": ["r²SCAN relaxation in a fixed cell, 7 runs (8 atoms, 200 k-points): from 14 s (1 step) to 1.7 min (3 steps) on 4 vCPUs (Intel Xeon), summing to 5.4 min.", "r²SCAN single point with band energies, 3 runs (8 atoms, 75 k-points, bands at 38 k-points): 14 to 46 s each on 4 vCPUs (Intel Xeon), summing to 74 s.", "Together these used 26 vCPU-minutes."]}}